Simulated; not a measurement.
{"series": "AlN with 4 Zn on cation sites and 4 X on cation sites, in a cell of 48 formula units, as a film at +2% strain", "what_changes": "the element X", "about": "These values are gathered from the members' own records, and the series may have further members that aren't given here. A pair of members is compared in the methods that have both. The methods disagree on it if two put it in opposite orders, each by more than any stated margin, and it's otherwise too close to tell if one is within that margin. Signs are counted likewise. A percentage is null where the mean size is within the margin. Agreement between methods doesn't show that they're right.", "quantities": [{"quantity": "the wurtzite phase's gap, in eV", "methods_and_checks": ["DFT, from structures that the learned potential PET-MAD proposed. Each semilocal functional has its own relaxations, and any other method is a single point on those of r²SCAN+rVV10. A film is a bulk cell, strained from its own composition's stress-free wurtzite phase. The gap counts a defect's level. The nearest checks against measurements follow. The HSE06 gap, against AlScN, AlBN, AlYN and ZnMgO films: 12% off on 13 values (mark 10%); the changes are 39% off; 7 of 8 go the right way. This missed our marks."], "members": [{"member": "Ti", "r²SCAN+rVV10": 1.94, "r²SCAN": 1.95, "PBEsol": 1.68, "LDA": 1.66, "HSE06": 2.9}, {"member": "Zr", "r²SCAN+rVV10": 2.64, "r²SCAN": 2.66, "PBEsol": 2.27, "LDA": 2.25, "HSE06": 3.47}, {"member": "Hf", "r²SCAN+rVV10": 2.88, "r²SCAN": 2.91, "PBEsol": 2.47, "LDA": 2.45, "HSE06": 3.7}, {"member": "Si", "r²SCAN+rVV10": 3.55, "r²SCAN": 3.56, "PBEsol": 2.91, "LDA": 3.15, "HSE06": 4.37}], "agreement": {"margin": 0.03, "all methods": {"on_each_member's_sign": {"agree": 4, "disagree": 0}, "on_each_pair's_order": {"agree": 6, "disagree": 0}}, "r²SCAN against r²SCAN+rVV10": {"on_each_member's_sign": {"agree": 4, "disagree": 0}, "on_each_pair's_order": {"agree": 6, "disagree": 0}, "mean_difference": 0.0175, "mean_absolute_difference_as_percent_of_the_mean_size": 0.6, "mean_absolute_difference_in_changes_between_members_as_percent_of_their_mean_size": 1.4}, "PBEsol against r²SCAN+rVV10": {"on_each_member's_sign": {"agree": 4, "disagree": 0}, "on_each_pair's_order": {"agree": 6, "disagree": 0}, "mean_difference": -0.42, "mean_absolute_difference_as_percent_of_the_mean_size": 15.3, "mean_absolute_difference_in_changes_between_members_as_percent_of_their_mean_size": 23.3}, "LDA against r²SCAN+rVV10": {"on_each_member's_sign": {"agree": 4, "disagree": 0}, "on_each_pair's_order": {"agree": 6, "disagree": 0}, "mean_difference": -0.375, "mean_absolute_difference_as_percent_of_the_mean_size": 13.6, "mean_absolute_difference_in_changes_between_members_as_percent_of_their_mean_size": 9.1}, "HSE06 against r²SCAN+rVV10": {"on_each_member's_sign": {"agree": 4, "disagree": 0}, "on_each_pair's_order": {"agree": 6, "disagree": 0}, "mean_difference": 0.858, "mean_absolute_difference_as_percent_of_the_mean_size": 31.2, "mean_absolute_difference_in_changes_between_members_as_percent_of_their_mean_size": 8.5}}}, {"quantity": "the barrier to uniform reversal by the layered hexagonal structure, in meV per formula unit", "methods_and_checks": ["DFT, from structures that the learned potential PET-MAD proposed. Each semilocal functional has its own relaxations, and any other method is a single point on those of r²SCAN+rVV10. A film is a bulk cell, strained from its own composition's stress-free wurtzite phase. A barrier is its top over the starting state, so it leaves out the larger climb from any lower structure on the way. Barriers have no measured values. The nearest checks against measurements follow, for r²SCAN+rVV10. The steepest slope of a uniform reversal's energy against its polarisation, in stress-free cells, against alloy films' coercive fields: 4.0 times as large on 9 values (mark 50%). This missed our marks. In clamped AlScN it's 6 times. Films switch by nuclei and moving walls. That slope's relative changes, against those of coercive fields: the changes are 39% off; 12 of 14 go the right way. This met our marks."], "members": [{"member": "Ti", "r²SCAN+rVV10": 221.4, "r²SCAN": 229.8, "PBEsol": 189.5, "LDA": 189.0, "HSE06": 222.1}, {"member": "Zr", "r²SCAN+rVV10": 230.4, "r²SCAN": 237.4, "PBEsol": 197.8, "LDA": 199.7, "HSE06": 228.3}, {"member": "Hf", "r²SCAN+rVV10": 228.7, "r²SCAN": 236.0, "PBEsol": 197.7, "LDA": 199.5, "HSE06": 231.1}, {"member": "Si", "r²SCAN+rVV10": 314.7, "r²SCAN": 321.8, "PBEsol": 278.6, "LDA": 281.7, "HSE06": 314.4}], "agreement": {"margin": 2.0, "all methods": {"on_each_member's_sign": {"agree": 4, "disagree": 0}, "on_each_pair's_order": {"agree": 5, "disagree": 0, "too_close_to_tell": 1}}, "r²SCAN against r²SCAN+rVV10": {"on_each_member's_sign": {"agree": 4, "disagree": 0}, "on_each_pair's_order": {"agree": 5, "disagree": 0, "too_close_to_tell": 1}, "mean_difference": 7.45, "mean_absolute_difference_as_percent_of_the_mean_size": 3.0, "mean_absolute_difference_in_changes_between_members_as_percent_of_their_mean_size": 1.6}, "PBEsol against r²SCAN+rVV10": {"on_each_member's_sign": {"agree": 4, "disagree": 0}, "on_each_pair's_order": {"agree": 5, "disagree": 0, "too_close_to_tell": 1}, "mean_difference": -32.9, "mean_absolute_difference_as_percent_of_the_mean_size": 13.2, "mean_absolute_difference_in_changes_between_members_as_percent_of_their_mean_size": 5.7}, "LDA against r²SCAN+rVV10": {"on_each_member's_sign": {"agree": 4, "disagree": 0}, "on_each_pair's_order": {"agree": 5, "disagree": 0, "too_close_to_tell": 1}, "mean_difference": -31.3, "mean_absolute_difference_as_percent_of_the_mean_size": 12.6, "mean_absolute_difference_in_changes_between_members_as_percent_of_their_mean_size": 4.7}, "HSE06 against r²SCAN+rVV10": {"on_each_member's_sign": {"agree": 4, "disagree": 0}, "on_each_pair's_order": {"agree": 5, "disagree": 0, "too_close_to_tell": 1}, "mean_difference": 0.175, "mean_absolute_difference_as_percent_of_the_mean_size": 0.6, "mean_absolute_difference_in_changes_between_members_as_percent_of_their_mean_size": 5.1}}}, {"quantity": "the barrier on the lowest free path found, in meV per formula unit", "methods_and_checks": ["DFT, from structures that the learned potential PET-MAD proposed. Each semilocal functional has its own relaxations, and any other method is a single point on those of r²SCAN+rVV10. A film is a bulk cell, strained from its own composition's stress-free wurtzite phase. A barrier is its top over the starting state, so it leaves out the larger climb from any lower structure on the way. On a free path the rows of atoms needn't reverse in step, so its barrier depends on the cell's size. The main method is r²SCAN+rVV10. The other methods have only the saddle that is highest in the main one. Barriers have no measured values. The nearest checks against measurements follow, for r²SCAN+rVV10. The steepest slope of a uniform reversal's energy against its polarisation, in stress-free cells, against alloy films' coercive fields: 4.0 times as large on 9 values (mark 50%). This missed our marks. In clamped AlScN it's 6 times. Films switch by nuclei and moving walls. That slope's relative changes, against those of coercive fields: the changes are 39% off; 12 of 14 go the right way. This met our marks."], "members": [{"member": "Ti", "r²SCAN+rVV10": 73.0, "r²SCAN": 70.3, "PBEsol": 69.9, "LDA": 72.7, "HSE06": 70.1}, {"member": "Zr", "r²SCAN+rVV10": 74.4, "r²SCAN": 72.5, "PBEsol": 70.5, "LDA": 72.5, "HSE06": 72.5}, {"member": "Hf", "r²SCAN+rVV10": 71.5, "r²SCAN": 69.6, "PBEsol": 68.5, "LDA": 70.6, "HSE06": 69.7}, {"member": "Si", "r²SCAN+rVV10": 82.2, "r²SCAN": 78.8, "PBEsol": 79.4, "LDA": 82.8, "HSE06": 78.9}], "agreement": {"margin": 2.0, "all methods": {"on_each_member's_sign": {"agree": 4, "disagree": 0}, "on_each_pair's_order": {"agree": 3, "disagree": 0, "too_close_to_tell": 3}}, "r²SCAN against r²SCAN+rVV10": {"on_each_member's_sign": {"agree": 4, "disagree": 0}, "on_each_pair's_order": {"agree": 4, "disagree": 0, "too_close_to_tell": 2}, "mean_difference": -2.48, "mean_absolute_difference_as_percent_of_the_mean_size": 3.3, "mean_absolute_difference_in_changes_between_members_as_percent_of_their_mean_size": 15.8}, "PBEsol against r²SCAN+rVV10": {"on_each_member's_sign": {"agree": 4, "disagree": 0}, "on_each_pair's_order": {"agree": 3, "disagree": 0, "too_close_to_tell": 3}, "mean_difference": -3.2, "mean_absolute_difference_as_percent_of_the_mean_size": 4.3, "mean_absolute_difference_in_changes_between_members_as_percent_of_their_mean_size": 10.1}, "LDA against r²SCAN+rVV10": {"on_each_member's_sign": {"agree": 4, "disagree": 0}, "on_each_pair's_order": {"agree": 3, "disagree": 0, "too_close_to_tell": 3}, "mean_difference": -0.625, "mean_absolute_difference_as_percent_of_the_mean_size": 1.2, "mean_absolute_difference_in_changes_between_members_as_percent_of_their_mean_size": 24.2}, "HSE06 against r²SCAN+rVV10": {"on_each_member's_sign": {"agree": 4, "disagree": 0}, "on_each_pair's_order": {"agree": 4, "disagree": 0, "too_close_to_tell": 2}, "mean_difference": -2.48, "mean_absolute_difference_as_percent_of_the_mean_size": 3.3, "mean_absolute_difference_in_changes_between_members_as_percent_of_their_mean_size": 16.4}}}, {"quantity": "the polarisation that reverses by the layered hexagonal structure, in μC/cm²", "methods_and_checks": ["DFT, from structures that the learned potential PET-MAD proposed. Each semilocal functional has its own relaxations, and any other method is a single point on those of r²SCAN+rVV10. A film is a bulk cell, strained from its own composition's stress-free wurtzite phase. The nearest checks against measurements follow, for r²SCAN+rVV10. The polarisation, against the remanent one of AlScN, AlBN, AlYN, AlGdN, GaScN and ZnMgO films: 7% off on 15 values (mark 10%); the changes are 37% off; 6 of 6 go the right way. This met our marks."], "members": [{"member": "Ti", "r²SCAN+rVV10": 120.4, "r²SCAN": 120.6, "PBEsol": 118.8, "LDA": 120.3}, {"member": "Zr", "r²SCAN+rVV10": 114.9, "r²SCAN": 115.1, "PBEsol": 113.2, "LDA": 114.7}, {"member": "Hf", "r²SCAN+rVV10": 115.2, "r²SCAN": 115.4, "PBEsol": 113.6, "LDA": 115.2}, {"member": "Si", "r²SCAN+rVV10": 127.4, "r²SCAN": 127.3, "PBEsol": 126.0, "LDA": 127.9}], "agreement": {"margin": 0.3, "all methods": {"on_each_member's_sign": {"agree": 4, "disagree": 0}, "on_each_pair's_order": {"agree": 5, "disagree": 0, "too_close_to_tell": 1}}, "r²SCAN against r²SCAN+rVV10": {"on_each_member's_sign": {"agree": 4, "disagree": 0}, "on_each_pair's_order": {"agree": 5, "disagree": 0, "too_close_to_tell": 1}, "mean_difference": 0.125, "mean_absolute_difference_as_percent_of_the_mean_size": 0.1, "mean_absolute_difference_in_changes_between_members_as_percent_of_their_mean_size": 2.1}, "PBEsol against r²SCAN+rVV10": {"on_each_member's_sign": {"agree": 4, "disagree": 0}, "on_each_pair's_order": {"agree": 5, "disagree": 0, "too_close_to_tell": 1}, "mean_difference": -1.58, "mean_absolute_difference_as_percent_of_the_mean_size": 1.3, "mean_absolute_difference_in_changes_between_members_as_percent_of_their_mean_size": 2.1}, "LDA against r²SCAN+rVV10": {"on_each_member's_sign": {"agree": 4, "disagree": 0}, "on_each_pair's_order": {"agree": 5, "disagree": 0, "too_close_to_tell": 1}, "mean_difference": 0.05, "mean_absolute_difference_as_percent_of_the_mean_size": 0.2, "mean_absolute_difference_in_changes_between_members_as_percent_of_their_mean_size": 5.2}}}]}